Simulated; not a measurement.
{"formula": "Cd2P3Cl", "space_group": "C2/c", "property": "lattice thermal conductivity", "of": {"temperature_K": 600}, "method": {"name": "the phonons' Boltzmann equation with three-phonon, four-phonon and isotope scattering, and wave-like tunnelling between branches, on forces from r²SCAN", "program": "The DFT code, phono3py 4.13 and FourPhonon 1.3, with our own scripts for the force constants", "known_error": "In our tests near 300 K, some in PBEsol, crystals that were too anharmonic for this method or had imaginary modes came out at 0.3 to 4 times the measured value."}, "notes": ["Wavevectors q are in the reciprocal axes of the conventional cell.", "The remaining notes are on the crystal's structure and ground state.", "The gap in r²SCAN is typically 20 to 30% too narrow, by our tests."], "caution": "Some of these results are doubtful; see the notes after them.", "values": {"conductivity_W_per_m_K": null}, "structure": {"cell": {"a": 8.027, "b": 9.055, "c": 7.6, "beta": 100.57}, "sites": [["Cd", "8f", 0.2433, 0.1513, 0.2867], ["P", "4e", 0, 0.8038, 0.25], ["P", "8f", 0.1159, 0.0463, 0.9653], ["Cl", "4e", 0, 0.3634, 0.25]], "relaxed_in": "r²SCAN", "starting_structure": "a measured one from the Crystallography Open Database"}, "ground_state": {"method": "r²SCAN", "program": "dft", "energy_above_hull_meV_per_atom": 2, "magnetic_order": "none"}, "notes_on_the_results": {"notes": ["The conductivity isn't settled, since at 600 K the calculated widths of its phonons are on average 9.0% of their frequencies, and we trust this perturbation theory only up to 8%. Without four-phonon scattering, whose calculated rates are unsure once they are so high, the mean width would be 4.2%. The fitted force constants give no imaginary phonon.", "The solution itself came to 0.81 W/(m K), as a mean over directions. That and the figures below may be far off, and count as no values. In our tests, crystals that were too anharmonic mostly came out at 0.4 to 0.9 times their measured conductivities, but CuI at 4 times. The force constants were fitted to the forces in 118 randomly displaced supercells, with Born charges found by perturbation theory with r²SCAN.", "By direction, the solution came to 0.88 W/(m K) along a, 0.64 along b and 0.97 along c, and its principal values are 0.64, 0.76 and 1.04. The lowest lies along b.", "The heat capacity is 1.78 MJ/(m³ K). In displacements as large as classical thermal motion's, the cubic forces are 25% of the harmonic ones. The strongest bonds set that figure, which says little of a loosely held atom. Over all the modes, most of which carry little heat, the phonons' widths are on average 9.0% of their frequencies, and would be 4.2% without four-phonon scattering. Four-phonon collisions make 34% of the scattering of those that carry the heat.", "Half of the heat is carried by phonons below 35 cm⁻¹, and nine tenths below 225, in a spectrum that reaches 469 and whose widest gap runs from 361 to 438. Half is carried by free paths of over 8.2 nm, in modes that hold 0.72% of the heat capacity. Half is carried by phonons that are faster than 1.8 km/s, and half by those that live longer than 4.1 ps. These medians follow whichever modes still carry the heat, so more scattering can raise them.", "By frequency, in steps of 50 cm⁻¹ from zero, the shares of the heat are 62, 16, 9, 2, 4 and 4%, with 3% above 300. By branch, counted from the lowest at each wavevector, the first 6 carry 29, 20, 12, 6, 1 and 1%, and the other 30 together 32%.", "These are the 8 modes with the largest shares of the heat on this mesh of 686 wavevectors, each with its number of equivalent wavevectors, its frequency, speed and lifetime, and their joint share: branch 1 at q = (1/7, 0, 0), ×2, 14 cm⁻¹, 2.2 km/s, 87 ps, 5.5%; branch 3 at q = (0, 0, 1/7), ×2, 27 cm⁻¹, 4.1 km/s, 18 ps, 4.1%; branch 1 at q = (1/7, 1/7, 0), ×4, 15 cm⁻¹, 1.8 km/s, 42 ps, 3.0%; branch 1 at q = (0, 0, 1/7), ×2, 14 cm⁻¹, 2.1 km/s, 40 ps, 2.5%; branch 2 at q = (1/7, 1/7, 0), ×4, 18 cm⁻¹, 2.1 km/s, 23 ps, 2.3%; branch 3 at q = (0, 1/7, 0), ×2, 21 cm⁻¹, 3.9 km/s, 13 ps, 2.1%; branch 1 at q = (1/7, 1/7, −1/7), ×4, 20 cm⁻¹, 2.4 km/s, 18 ps, 2.0%; branch 2 at q = (0, 0, 1/7), ×2, 16 cm⁻¹, 2.5 km/s, 22 ps, 1.9%. The modes nearest Γ also stand for the longer waves that the mesh misses, so their shares, and those of the lowest frequencies, depend on the mesh. The four-phonon rates are sampled at random, so the lifetime and share of a mode that is scattered mostly that way can be far off.", "It would be 68% higher without four-phonon scattering, the same with one isotope of each element, and the same by relaxation times, which treat every collision as resisting the flow. The rise without four-phonon scattering is more than those collisions' share suggests, partly since it rests on modes with little other scattering, which are sampled coarsely. Tunnelling between modes gives 20% of it, or 0.16 W/(m K), which is left out of the shares of the heat above. Our own correction for the longest sound waves, which phono3py's mesh samples poorly, gives 12% of the conductivity. In grains of 100 nm, whose walls scatter every phonon, it is 0.69 W/(m K), or 85% as much. That includes 0.16 W/(m K) of tunnelling, which was calculated again with the walls' scattering added to the modes' widths. Of the heat in those grains, tunnelling aside, half is carried below 46 cm⁻¹ and nine tenths below 240, and the lowest three branches carry 52%. With tunnelling, the conductivity within such a grain is 0.72 W/(m K) along a, 0.56 along b and 0.82 along c. Tunnelling isn't calculated again for the mean values without four-phonon scattering and with one isotope of each element, but is held at 0.16 W/(m K).", "By the fitted force constants, the lowest optical mode at Γ is 38 cm⁻¹, with 92% of its kinetic energy on Cd; and the lowest mode of the waves that double the cell, at the zone-boundary point q = (1, 0, 0), is 28 cm⁻¹, with 89% of its kinetic energy on Cd. Under 40 cm⁻¹ the fit can be off by tens of cm⁻¹, and can hide a weak instability. A mode can be low because its atoms are heavy, so these shares needn't show which atom is held most loosely.", "At 600 K its phonons are strongly damped. Heat then also shifts their frequencies, which is left out, and can change the value by a third or more.", "A separate calculation of its harmonic spectrum, by frozen waves, found no imaginary mode at its own wavevectors.", "The remaining notes are on the crystal's structure and ground state.", "The crystal's relaxation began in space group Cc with 12 atoms in the primitive cell, and ended within 0.03 Å of the higher symmetry of space group C2/c."]}, "run_times": {"this_property": ["Drawing of randomly displaced supercells: 1 s on 4 vCPUs (AMD EPYC).", "r²SCAN single point, 102 runs: from 7 s (36 atoms, 12 k-points) to 25 s (60 atoms, 12 k-points) on 16 vCPUs (AMD EPYC), summing to 22 min.", "r²SCAN single point, 20 runs: from 24 s (48 atoms, 4 k-points) to 31 s (36 atoms, 9 k-points) on 4 vCPUs (AMD EPYC), summing to 9.2 min.", "r²SCAN DFPT permittivity and Born charges with their ground state (12 atoms, 60 k-points, further k-points of its own for the field's response): 45 s on 16 vCPUs (AMD EPYC).", "phono3py and FourPhonon, phonon Boltzmann transport with three-phonon scattering and randomly sampled four-phonon processes, after a fit of force constants to given forces (12 atoms, 686 three-phonon q-points): 6.5 min on 16 vCPUs (AMD EPYC).", "Together these used 8.3 vCPU-hours."]}}